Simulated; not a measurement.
{"formula": "Hf2ZrFe9", "space_group": "R-3m", "property": "plasma frequency and Fermi velocity", "method": {"name": "r²SCAN", "program": "The DFT code and BoltzTraP2 26.3.1", "known_error": "In our tests on 28 metals, its plasma frequencies missed the measured ones by 13% in the median and were mostly too high, most of all in the magnets Fe and FeSn, at 1.7 and 2.6 times the measured."}, "notes": ["BoltzTraP2 interpolated the bands from 396 irreducible k-points. The sums over the Fermi surface are at 300 K, without spin–orbit coupling. The plasma frequency is Drude's, unscreened. All electrons are taken to have one mean free path λ, which isn't calculated. Correlations that make electrons heavier are left out.", "These are the figures of the magnetic order that is given, and can change much with that order.", "The remaining notes are on the crystal's structure and ground state.", "r²SCAN puts the magnetic metals Cr, Fe and Co too low in energy beside many of their compounds, so one that has been made can seem unstable, most of all where that element is among its competing phases.", "r²SCAN can give a metal moments that are too large, or that the real one lacks, and can choose the wrong order."], "structure": {"cell": {"a": 4.946, "c": 23.863}, "sites": [["Hf", "6c", 0, 0, 0.1422], ["Zr", "3a", 0, 0, 0], ["Fe", "3b", 0, 0, 0.5], ["Fe", "6c", 0, 0, 0.3331], ["Fe", "18h", 0.1656, 0.8344, 0.2495]], "relaxed_in": "r²SCAN", "starting_structure": "a calculated one from the Alexandria database"}, "values": {"plasma_frequency_eV": 3.21, "rms_fermi_velocity_1e5_m_per_s": 3.78, "resistivity_times_mean_free_path_1e-16_ohm_m2": 18.8, "lowest_plasma_frequency_eV": 2.91, "highest_plasma_frequency_eV": 3.35, "resistivity_times_mean_free_path_along_best_axis_1e-16_ohm_m2": 17.2, "resistivity_times_mean_free_path_along_worst_axis_1e-16_ohm_m2": 23.3, "spin_polarisation_of_current_percent": 13}, "ground_state": {"method": "r²SCAN", "program": "dft", "energy_above_hull_meV_per_atom": 25, "magnetic_order": "ferrimagnetic"}, "notes_on_the_results": {"notes": ["The plasma frequency is 3.35 eV in the ab plane and 2.91 along c, with a root mean square of 3.21.", "The resistivity times λ is 17.2 × 10⁻¹⁶ Ω m² in the ab plane and 23.3 along c, with a harmonic mean of 18.8.", "The mean plasma frequency is 2.41 eV for the majority spin and 2.11 eV for the minority spin, which add in squares. In these sums the two spins have 0.17 and 0.22 states per eV and atom, with root-mean-square velocities of 4.29 and 3.32 × 10⁵ m/s. With one relaxation time, the current's spin polarisation is 13%, in favour of the majority spin."]}, "run_times": {"this_property": ["r²SCAN single point with band energies, 6 runs (12 atoms, 500 k-points, spin-polarised): from 25 s (bands at 132 k-points) to 60 s (bands at 320 k-points) on 16 vCPUs (AMD EPYC), summing to 3.9 min.", "BoltzTraP2, band interpolation and Boltzmann transport, 3 runs (12 atoms): from 4 s (13 bands, 58 irreducible k-points) to 5 s (14 bands, 396 irreducible k-points) on 4 vCPUs (AMD EPYC), summing to 14 s.", "Together these used 63 vCPU-minutes."]}}